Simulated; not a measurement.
{"subject": "Segregation of W in place of Ir to the Σ5 (310)[001] symmetric tilt boundary of IrAl (CsCl type)", "series": ["Guests in place of Ir at the Σ5 (310)[001] symmetric tilt boundary of IrAl (CsCl type), in which the guest changes", "W in place of Ir at the grain boundaries of IrAl (CsCl type), in which the boundary changes"], "method": "Plane-wave PAW r²SCAN, at a cutoff of 570 eV, with no spin–orbit coupling, zero-point energy or entropy. The periodic cell has 156 sites and one guest for every 0.85 nm² of the boundary, 9.0 Å from its images. Its size is fixed, and its second boundary, whose atoms are held, is 12.8 Å away. The learned potential PET-MAD proposed forms at the boundary from 31 starts. r²SCAN relaxed 4 of those forms, mostly the likeliest to be lowest. The perfect crystal, in a cell of 128 sites, was searched likewise. Throughout, the perfect crystal included, the guest replaces one Ir atom. It may prefer another sort of site, which isn't compared here. A guest beside a vacancy wasn't tried, and a large one may lie lower there. Relaxations ran to 0.015 eV/Å, looser than the program's default, on 4 k-points with a Gaussian smearing of 0.25 eV. Each energy is a single point on 26 k-points, at a smearing of 0.15 eV, with a search for lower electronic states, extrapolated to no smearing. In those the program solves a few k-points and interpolates to the rest, which isn't its default, and the search's trials take a coarser mesh. The other cells' meshes are about as dense. The other methods are such single points on r²SCAN's lowest structures, scaled to their own volume of IrAl: PBEsol (330 eV, lengths × 0.9984) and RPBE (330 eV, lengths × 1.0128). Neighbours are an element's atoms up to 1.25 times as far as its nearest. A segregation energy is a form's energy less that of the guest's lowest form in the perfect crystal, so a negative one means that the boundary binds it. The perfect crystal's lowest form was also relaxed in r²SCAN in a cell of 432 sites. That changes its lowest energy by -0.12 eV in r²SCAN, and the segregation energies count from there. PBEsol and RPBE take r²SCAN's change. Whether the guest would dissolve or precipitate isn't tested.", "known_errors": "In our tests on 6 cases in conducting compounds, twice the area moved the lowest segregation energy by 0.03 eV on average (3% of the mean size, and at most 0.05 eV), and the change in the work of separation by 0.02 eV on average (2% of the mean size, and at most 0.03 eV). Harder searches on other potentials found a form over 0.05 eV lower, in the bulk or at the boundary, in 1 of 20 random cases, and on the faces in 1 of 20. The wider cells were of NiAl, RuAl and TiN, the searches were in those, ZrN and TaN, and neither had a silicide or an antisite. Perfect IrAl is barely stable against vacancies, and in r²SCAN slightly unstable. ", "lab_check": "Too few measurements could be compared to pass or fail our segregation energies in conducting compounds. Against the only one, a loosely measured free energy in NiAl, r²SCAN bound the guest too strongly, by 438% of the measured size.", "clean_boundary": {"method": "r²SCAN", "crystal": "CsCl type", "sigma": 5, "disorientation_deg": 36.87, "energy_J_m2": 1.369, "excess_volume_A": 0.5, "work_of_separation_J_m2": 3.67, "roomiest_hole_radius_A": 2.25, "roomiest_hole_radius_in_the_bulk_A": 1.67, "repeat_in_coincidence_cells": 1, "found_by": "A search of 1,011 trials on interatomic potentials, ranked by the learned PET-MAD, varied the grains' slide, the boundary's number of atoms and its repeat, at the crystal's composition. r²SCAN relaxed the lowest candidates, and this is the lowest of those that ended soundly, or the simplest that ties with it."}, "in_the_perfect_crystal": [{"form": "in place of Ir", "r²SCAN": {"site_without_the_guest": {"neighbours": "8 Al at a mean 2.59 Å and 6 Ir at a mean 2.99 Å", "Voronoi_volume_A3": 13.4}, "guest_to_neighbours_A": {"Al": [2.57, 2.57, 2.57, 2.57, 2.57, 2.57, 2.57, 2.57], "Ir": [3.04, 3.04, 3.04, 3.04, 3.05, 3.05]}, "guest_Voronoi_volume_A3": 13.3, "largest_move_of_the_host_A": 0.05, "guest_Bader_charge_e": -2.23, "guest_Hirshfeld_moment_muB": 0.0}, "PBEsol": {"guest_Hirshfeld_moment_muB": 0.0}, "RPBE": {"guest_Hirshfeld_moment_muB": 0.0}}], "at_the_boundary": [{"form": "in place of Ir, on the plane (the roomiest site)", "such_places_per_nm2": 3.53, "r²SCAN": {"site_without_the_guest": {"neighbours": "8 Al at a mean 2.67 Å and 6 Ir at a mean 3.16 Å", "Voronoi_volume_A3": 15.3}, "guest_off_that_site_A": 0.44, "guest_to_neighbours_A": {"Al": [2.68, 2.68, 2.68, 2.68, 2.9, 2.9, 2.9, 2.9], "Ir": [2.82, 2.82, 3.02, 3.03, 3.33, 3.33]}, "guest_Voronoi_volume_A3": 16.2, "largest_move_of_the_host_A": 0.14, "guest_Bader_charge_e": -0.55, "guest_Hirshfeld_moment_muB": 0.0, "segregation_energy_eV": -0.42}, "PBEsol": {"guest_Hirshfeld_moment_muB": 0.0}, "RPBE": {"guest_Hirshfeld_moment_muB": 0.0}}, {"form": "in place of Ir, 1.3 Å from the plane", "such_places_per_nm2": 7.06, "r²SCAN": {"site_without_the_guest": {"neighbours": "6 Al at a mean 2.58 Å and 5 Ir at a mean 2.88 Å", "Voronoi_volume_A3": 14.6}, "guest_to_neighbours_A": {"Ir": [2.38, 2.93, 2.93, 2.95], "Al": [2.63, 2.63, 2.71, 2.72, 2.73, 2.74]}, "guest_Voronoi_volume_A3": 15.6, "largest_move_of_the_host_A": 0.12, "guest_Bader_charge_e": -0.4, "guest_Hirshfeld_moment_muB": 0.0, "segregation_energy_eV": 0.29}}, {"form": "in place of Ir, 3.1 Å from the plane (the tightest site)", "such_places_per_nm2": 7.06, "r²SCAN": {"site_without_the_guest": {"neighbours": "8 Al at a mean 2.60 Å and 6 Ir at a mean 3.02 Å", "Voronoi_volume_A3": 13.6}, "guest_to_neighbours_A": {"Al": [2.53, 2.53, 2.58, 2.58, 2.63, 2.63, 2.64, 2.64], "Ir": [2.94, 3.02, 3.02, 3.05, 3.11, 3.22]}, "guest_Voronoi_volume_A3": 13.6, "largest_move_of_the_host_A": 0.06, "guest_Bader_charge_e": -2.01, "guest_Hirshfeld_moment_muB": 0.0, "segregation_energy_eV": 0.84}}, {"form": "in place of Ir, 2.1 Å from the plane", "such_places_per_nm2": 7.06, "r²SCAN": {"site_without_the_guest": {"neighbours": "8 Al at a mean 2.62 Å and 5 Ir at a mean 2.99 Å", "Voronoi_volume_A3": 14.1}, "guest_to_neighbours_A": {"Al": [2.58, 2.58, 2.67, 2.67, 2.69, 2.69, 2.7, 2.7], "Ir": [2.85, 3.02, 3.02, 3.15, 3.19]}, "guest_Voronoi_volume_A3": 14.8, "largest_move_of_the_host_A": 0.12, "guest_Bader_charge_e": -1.69, "guest_Hirshfeld_moment_muB": 0.0, "segregation_energy_eV": 0.86}}], "lowest_form": {"segregation_energy_eV": {"r²SCAN": -0.42, "PBEsol": -0.35, "RPBE": -0.33}, "agreement": "The methods agree on the sign. In r²SCAN, PBEsol and RPBE the boundary binds the guest. They span 0.09 eV, or 21% of the largest."}, "cohesion": {"method": "The cell is parted at the weakest cut that was found for the clean boundary (others may be as weak) by 13 Å of vacuum, with a dipole correction, and relaxed. The change in the work of separation is the guest's energy on the faces less that in its lowest form at the boundary (Rice and Wang's measure), so a positive one strengthens it and a negative one embrittles it. This is ideal brittle parting, with no plasticity, and it matters only as far as the guest gathers there. r²SCAN relaxed 4 of the potential's forms on the faces.", "lab_check": "Too few measurements could be compared to pass or fail our changes to cohesion in conducting compounds. r²SCAN had the right sign for 0 of 2 guests that mechanical tests find to strengthen NiAl's boundaries, or for 2 of 2 with the guest left where the cut finds it. No other compound was checked.", "with_the_guest_in_its_lowest_form_on_or_just_under_either_face": {"form": "in place of Ir, 1.6 Å beneath the outermost plane of a face that ends in Al, though open to the vacuum", "r²SCAN": {"site_without_the_guest": {"neighbours": "6 Al at a mean 2.53 Å and 5 Ir at a mean 3.00 Å"}, "guest_off_that_site_A": 0.44, "guest_to_neighbours_A": {"Ir": [2.52, 2.94, 2.95], "Al": [2.62, 2.62, 2.68, 2.68, 2.93, 2.93]}, "largest_move_of_the_host_A": 0.15, "guest_Bader_charge_e": -0.27, "guest_Hirshfeld_moment_muB": 0.44, "change_in_work_function_eV": -0.06, "segregation_energy_eV": 0.18}, "PBEsol": {"guest_Hirshfeld_moment_muB": 0.0}, "RPBE": {"guest_Hirshfeld_moment_muB": 0.0}, "change_in_work_of_separation_eV_per_guest": {"r²SCAN": 0.6, "PBEsol": 0.53, "RPBE": 0.55}, "at_this_coverage": {"r²SCAN": {"J_m2": 0.11, "percent_of_the_clean_work": 3.1}}, "agreement": "The methods agree on the sign. In r²SCAN, PBEsol and RPBE it raises the work of separation of the boundary. They span 0.07 eV, or 12% of the largest."}, "with_the_guest_left_where_that_cut_finds_it": {"form": "in place of Ir, 0.7 Å beneath the outermost plane of a face that ends in Al, though open to the vacuum", "r²SCAN": {"site_without_the_guest": {"neighbours": "6 Al at a mean 2.53 Å and 4 Ir at a mean 2.97 Å"}, "guest_to_neighbours_A": {"Al": [2.66, 2.66, 2.68, 2.68, 2.72, 2.72], "Ir": [2.83, 2.83, 2.92, 3.13]}, "largest_move_of_the_host_A": 0.17, "guest_Bader_charge_e": -0.57, "guest_Hirshfeld_moment_muB": 1.44, "change_in_work_function_eV": -0.01, "segregation_energy_eV": 0.95}, "PBEsol": {"guest_Hirshfeld_moment_muB": 0.36}, "RPBE": {"guest_Hirshfeld_moment_muB": 0.97}, "change_in_work_of_separation_eV_per_guest": {"r²SCAN": 1.37, "PBEsol": 1.33, "RPBE": 1.3}, "at_this_coverage": {"r²SCAN": {"J_m2": 0.26, "percent_of_the_clean_work": 7.0}}, "agreement": "The methods agree on the sign. In r²SCAN, PBEsol and RPBE it raises the work of this parting, which isn't the easiest. They span 0.07 eV, or 5% of the largest."}}, "structure": {"about": "The lowest form at the boundary, relaxed in r²SCAN, in Å, from the guest outwards. The boundary is normal to z.", "cell": [[8.981, 0.0, 0.0], [0.0, 9.467, 0.0], [0.0, 0.0, 25.613]], "atoms": "W 0.00 0.00 0.00; Al -1.56 0.65 -2.08; Al 1.56 0.65 -2.08; Al 1.56 0.65 2.08; Al -1.56 0.65 2.08; Ir 0.00 2.49 -1.32; Ir 0.00 2.50 1.32; Al 1.47 -2.14 1.30; Al -1.47 -2.14 1.30; Al -1.47 -2.14 -1.29; Al 1.47 -2.14 -1.29; Ir -2.99 -0.44 0.00; Ir 3.00 -0.44 0.00; Ir 0.00 -1.21 3.10; Ir 0.00 -1.22 -3.10; Ir -2.99 2.59 -1.29; Ir 3.00 2.59 -1.29; Ir -2.99 2.60 1.29; Ir 3.00 2.60 1.29; Ir 0.00 1.56 -4.09; Ir 0.00 1.57 4.09; Ir -3.00 -1.24 -3.11; Ir -3.00 -1.23 3.11; Ir 3.00 -1.23 3.11; Ir 3.01 -1.24 -3.11; Ir 0.00 -4.08 2.07; Ir 0.00 -4.08 -2.07; Al -1.43 4.40 0.00; Al 1.43 4.40 0.00; Al -1.48 3.47 -3.08; Al 1.49 3.47 -3.08; Al -1.48 3.48 3.08; Al 1.49 3.48 3.08; Al -4.49 0.66 1.95; Al -4.49 0.65 -1.95; Al -4.49 -2.17 1.30; Al -4.49 -2.17 -1.30; Al -1.50 -0.32 -5.00; Al 1.50 -0.32 -5.00; Al 1.50 -0.31 5.00; Al -1.50 -0.31 5.00; Ir -3.00 1.56 -4.07; Ir 3.00 1.56 -4.07; Ir -3.00 1.56 4.07; Ir 3.00 1.56 4.07; Al 1.49 -3.18 3.99; Al -1.49 -3.19 3.99; Al -1.49 -3.19 -3.99; Al 1.49 -3.19 -3.99; Ir 2.99 -4.08 2.09; Ir -2.99 -4.08 2.08; Ir -2.99 -4.08 -2.08; Ir 2.99 -4.08 -2.08; Ir 0.00 -2.23 -5.91; Ir 0.00 -2.23 5.91; Al -4.49 4.46 0.00; Al -4.49 3.47 -3.08; Al -4.49 3.48 3.08; Al -1.50 2.49 -5.93; Al 1.50 2.49 -5.93; Al -1.50 2.49 5.93; Al 1.50 2.49 5.93; Ir 0.00 4.40 -5.00; Ir 0.00 4.40 5.00; Al -4.49 -0.32 -5.00; Al -4.49 -0.31 5.00; Al -4.49 -3.20 4.00; Al -4.49 -3.20 -4.00; Ir 0.00 0.59 -6.92; Ir 0.00 0.59 6.92; Ir 2.99 -2.24 5.91; Ir -2.99 -2.24 -5.91; Ir -2.99 -2.24 5.91; Ir 3.00 -2.24 -5.91; Ir -2.99 4.40 -5.00; Ir 2.99 4.40 -5.00; Ir -2.99 4.40 5.00; Ir 2.99 4.40 5.00; Ir -2.99 0.59 -6.91; Ir 2.99 0.59 -6.91; Ir 2.99 0.59 6.91; Ir -2.99 0.59 6.91; Al -4.49 2.49 -5.93; Al -4.49 2.49 5.93; Al 1.50 -1.34 7.83; Al 1.50 -1.34 -7.83; Al -1.50 -1.34 7.83; Al -1.50 -1.34 -7.83; Al -1.50 -4.13 -6.89; Al 1.50 -4.13 -6.89; Al 1.50 -4.13 6.89; Al -1.50 -4.13 6.89; Ir 0.00 3.42 -7.82; Ir 0.00 3.42 7.82; Ir -2.99 3.42 -7.82; Ir 2.99 3.42 -7.82; Ir 2.99 3.42 7.82; Ir -2.99 3.42 7.82; Al -1.50 1.54 -8.82; Al 1.50 1.54 -8.82; Al 1.50 1.54 8.82; Al -1.50 1.54 8.82; Al 4.49 -1.34 7.82; Al -4.49 -1.34 -7.82; Al -4.49 -4.13 -6.89; Al -4.49 -4.13 6.89; Ir 0.00 -3.20 -8.76; Ir 0.00 -3.20 8.76; Ir 0.00 -0.43 9.73; Ir 0.00 -0.43 -9.73; Ir 2.99 -3.20 8.76; Ir -2.99 -3.20 -8.76; Ir 2.99 -3.20 -8.76; Ir -2.99 -3.20 8.76; Al -4.49 1.54 -8.82; Al -4.49 1.54 8.82; Ir 2.99 -0.43 9.73; Ir 2.99 -0.43 -9.73; Ir -2.99 -0.43 9.73; Ir -2.99 -0.43 -9.73; Al 1.50 4.36 -9.72; Al -1.50 4.36 -9.72; Al 1.50 4.36 9.72; Al -1.50 4.36 9.72; Ir 0.00 2.44 -10.72; Ir 0.00 2.44 10.72; Al 1.50 -2.32 -10.85; Al -1.50 -2.32 -10.85; Al 1.50 -2.32 10.85; Al -1.50 -2.32 10.85; Ir -2.99 2.44 -10.72; Ir -2.99 2.44 10.72; Ir 2.99 2.44 10.72; Ir 2.99 2.44 -10.72; Al 4.49 4.36 -9.72; Al 4.49 4.36 9.73; Al 1.50 0.53 11.51; Al -1.50 0.53 11.51; Al 1.50 0.53 -11.51; Al -1.50 0.53 -11.51; Al 4.49 -2.32 -10.85; Al 4.49 -2.32 10.85; Ir 0.00 -4.25 -11.52; Ir 0.00 -4.25 11.52; Al 4.49 0.53 11.51; Al 4.49 0.53 -11.51; Ir 2.99 -4.25 -11.52; Ir -2.99 -4.25 -11.52; Ir 2.99 -4.25 11.52; Ir -2.99 -4.25 11.52; Ir 0.00 -1.21 -12.81; Ir 2.99 -1.21 -12.81; Ir -2.99 -1.21 -12.81; Al 1.50 3.36 -12.81; Al -1.50 3.36 -12.81; Al 4.49 3.36 -12.81"}, "run_times": ["relaxations with the learned potential PET-MAD, which propose the guest's sites, 3 runs (128 to 156 atoms): 45 to 77 s each on 16 vCPUs (Intel Xeon).", "r²SCAN relaxation, 9 runs (128 to 156 atoms): 139 to 987 s each on 8 vCPUs (AMD EPYC, Intel Xeon).", "r²SCAN single point, with a search for lower electronic states, in the DFT code, 3 runs (128 to 156 atoms): 34 to 68 s each on one H200.", "r²SCAN single point, with a search for lower electronic states, in the DFT code, 6 runs (128 to 156 atoms): 253 to 2,386 s each on 16 vCPUs (AMD EPYC, Intel Xeon).", "PBEsol stresses of the perfect crystal, for its lattice, in the DFT code (2 atoms): 8 s on 16 vCPUs (AMD EPYC).", "PBEsol single point, with a search for lower electronic states, in the DFT code, 3 runs (128 to 156 atoms): 90 to 258 s each on 16 vCPUs (AMD EPYC).", "PBEsol single point, with a search for lower electronic states, in the DFT code (128 atoms): 16 s on one H200.", "RPBE stresses of the perfect crystal, for its lattice, in the DFT code (2 atoms): 8 s on 16 vCPUs (AMD EPYC).", "RPBE single point, with a search for lower electronic states, in the DFT code, 3 runs (128 to 156 atoms): 205 to 288 s each on 16 vCPUs (AMD EPYC, Intel Xeon).", "RPBE single point, with a search for lower electronic states, in the DFT code, 2 runs (128 to 156 atoms): 29 s each on one H200.", "r²SCAN relaxation, 4 runs (156 atoms): 204 to 652 s each on 16 vCPUs (AMD EPYC, Intel Xeon).", "r²SCAN relaxation, 4 runs (156 to 432 atoms): 17 to 33 s each on one H100.", "r²SCAN single point, with a search for lower electronic states, in the DFT code, 7 runs (128 to 432 atoms): 51 to 127 s each on one H100.", "PBEsol single point, with a search for lower electronic states, in the DFT code, 3 runs (156 atoms): 28 to 45 s each on one H100.", "RPBE single point, with a search for lower electronic states, in the DFT code, 2 runs (156 atoms): 28 to 34 s each on one H100."]}